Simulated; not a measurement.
{"formula": "C4H20MnN2O10S2", "space_group": "P-1", "property": "lattice thermal conductivity", "of": {"temperature_K": 300}, "method": {"name": "the phonons' Boltzmann equation with three-phonon, four-phonon and isotope scattering but none by spins, and wave-like tunnelling between branches, on forces from r²SCAN+U+rVV10", "program": "The DFT code, phono3py 4.13 and FourPhonon 1.3, with our own scripts for the force constants", "known_error": "In our tests near 300 K, some in PBEsol, crystals that were too anharmonic for this method or had imaginary modes came out at 0.3 to 4 times the measured value."}, "notes": ["The forces are those of the antiferromagnetic state that was calculated, at 0 K. Heat that the spins carry is left out, and so is their scattering of phonons. That scattering would lower the lattice's part, above all where the spins are disordered. In our test at 300 K, MnF₂, MnO and MnTe, and NiO and Fe₂O₃ with a U, came out at 0.7 to 1.4 times their measured conductivities, but Cr₂O₃ at 3.4 times.", "An element's sites are numbered in the order in which the structure lists them.", "Wavevectors q are in the reciprocal axes of the conventional cell.", "The remaining notes are on the crystal's structure and ground state.", "In our tests on oxides of divalent Mn or Ni, the gap in r²SCAN with a U was mostly too narrow, by up to 1.8 eV.", "r²SCAN+U+rVV10 can choose the wrong magnetic order, or give one to a crystal that really has none."], "caution": "Some of these results are doubtful; see the notes after them.", "values": {"conductivity_W_per_m_K": null}, "structure": {"cell": {"a": 5.413, "b": 6.613, "c": 9.799, "alpha": 106.69, "beta": 96.28, "gamma": 100.02}, "sites": [["N", "2i", 0.0968, 0.9025, 0.3734], ["H", "2i", 0.0165, 0.3871, 0.5798], ["H", "2i", 0.0588, 0.1279, 0.7097], ["H", "2i", 0.1019, 0.6489, 0.8029], ["H", "2i", 0.1693, 0.4544, 0.1652], ["H", "2i", 0.2149, 0.8146, 0.5558], ["H", "2i", 0.2006, 0.2166, 0.3611], ["H", "2i", 0.2403, 0.8447, 0.3199], ["H", "2i", 0.3465, 0.1773, 0.5213], ["H", "2i", 0.4383, 0.5222, 0.7478], ["H", "2i", 0.467, 0.7713, 0.7767], ["Mn", "1a", 0, 0, 0], ["C", "2i", 0.0407, 0.785, 0.4787], ["C", "2i", 0.17, 0.1403, 0.4445], ["O", "2i", 0.0509, 0.3188, 0.1551], ["O", "2i", 0.2376, 0.1131, 0.857], ["O", "2i", 0.3423, 0.9726, 0.129], ["O", "2i", 0.3565, 0.6299, 0.7213], ["O", "2i", 0.4217, 0.688, 0.2248], ["S", "2i", 0.4767, 0.7813, 0.1004]], "relaxed_in": "r²SCAN+U+rVV10 (U = 1.7 eV on Mn)", "starting_structure": "a measured one from the Crystallography Open Database"}, "ground_state": {"method": "r²SCAN+U+rVV10", "program": "dft", "energy_above_hull_meV_per_atom": 105, "magnetic_order": "antiferromagnetic"}, "notes_on_the_results": {"notes": ["The conductivity isn't settled, since the calculation gives its phonons a mean width of 14.3% of their frequencies, which is too wide for the method, whose limit is 8%. That width may be the method's error, since the crystal has stiff bonds, with phonons up to 3501 cm⁻¹, and where such bonds swing, as in a molecular ion, this method can overstate four-phonon scattering. Without four-phonon scattering, whose calculated rates are unsure once they are so high, the mean width would be 3.7%. The fitted force constants give no imaginary phonon.", "Much of the heat would pass by tunnelling between modes, which this method overestimates in a crystal of weakly bound layers, chains or molecules. The solution itself came to 1.49 W/(m K), as a mean over directions. That and the figures below may be far off, and count as no values. In our tests, crystals that were too anharmonic mostly came out at 0.4 to 0.9 times their measured conductivities, but CuI at 4 times. The force constants were fitted to the forces in 70 randomly displaced supercells, with Born charges found by perturbation theory with PBEsol+U, on the crystal as relaxed in that, with a U of 3.9 eV on Mn.", "By direction, the solution came to 1.66 W/(m K) along a, 1.59 along b and 1.23 along c, and its principal values are 1.15, 1.58 and 1.73. The lowest lies 16° from the normal to a and b. The lowest isn't settled, since much of it is tunnelling between modes, which this method overestimates across weakly bound layers or chains. The middle principal value, 1.58, may be too high, since 74% of it is tunnelling between modes, which this method overestimates across weakly bound chains or molecules.", "The heat capacity is 2.04 MJ/(m³ K). In displacements as large as classical thermal motion's, the cubic forces are 15% of the harmonic ones. The strongest bonds set that figure, which says little of a loosely held atom. Over all the modes, most of which carry little heat, the phonons' widths are on average 14.3% of their frequencies, and would be 3.7% without four-phonon scattering. Four-phonon collisions make 43% of the scattering of those that carry the heat.", "Half of the heat is carried by phonons below 56 cm⁻¹, and nine tenths below 188, in a spectrum that reaches 3501 and whose widest gap runs from 1682 to 2839. Half is carried by free paths of over 4.1 nm, in modes that hold 0.83% of the heat capacity. Half is carried by phonons that are faster than 2.3 km/s, and half by those that live longer than 1.5 ps. These medians follow whichever modes still carry the heat, so more scattering can raise them.", "By frequency, in steps of 25 cm⁻¹ from zero, the shares of the heat are 7, 38, 25, 8, 4, 3, 3, 4, 2 and 2%, with 3% above 250. By branch, counted from the lowest at each wavevector, the first 6 carry 20, 28, 8, 16, 3 and 2%, and the other 111 together 23%.", "These are the 8 modes with the largest shares of the heat on this mesh of 105 wavevectors, each with its number of equivalent wavevectors, its frequency, speed and lifetime, and their joint share: branch 4 at q = (1/7, −1/5, 0), ×2, 61 cm⁻¹, 4.3 km/s, 2.6 ps, 5.2%; branch 2 at q = (0, 1/5, 0), ×2, 29 cm⁻¹, 2.5 km/s, 6.0 ps, 4.4%; branch 3 at q = (0, 1/5, 0), ×2, 48 cm⁻¹, 4.0 km/s, 2.2 ps, 4.2%; branch 1 at q = (1/7, 0, 0), ×2, 22 cm⁻¹, 2.5 km/s, 6.2 ps, 3.7%; branch 4 at q = (0, 0, 1/3), ×2, 60 cm⁻¹, 4.7 km/s, 1.1 ps, 3.5%; branch 1 at q = (0, 1/5, 0), ×2, 20 cm⁻¹, 2.1 km/s, 5.8 ps, 2.9%; branch 2 at q = (0, 1/5, −1/3), ×2, 43 cm⁻¹, 3.1 km/s, 2.3 ps, 2.9%; branch 4 at q = (1/7, 0, 0), ×2, 60 cm⁻¹, 4.1 km/s, 1.7 ps, 2.7%. The modes nearest Γ also stand for the longer waves that the mesh misses, so their shares, and those of the lowest frequencies, depend on the mesh. The four-phonon rates are sampled at random, so the lifetime and share of a mode that is scattered mostly that way can be far off.", "It would be 30% higher without four-phonon scattering, the same with one isotope of each element, and the same by relaxation times, which treat every collision as resisting the flow. Tunnelling between modes gives 75% of it, or 1.1 W/(m K), which is left out of the shares of the heat above. Our own correction for the longest sound waves, which phono3py's mesh samples poorly, gives 5% of the conductivity. In grains of 100 nm, whose walls scatter every phonon, it is 1.47 W/(m K), or 99% as much. That includes 1.1 W/(m K) of tunnelling, which was calculated again with the walls' scattering added to the modes' widths. Of the heat in those grains, tunnelling aside, half is carried below 60 cm⁻¹ and nine tenths below 192, and the lowest three branches carry 55%. Tunnelling isn't calculated again for the mean values without four-phonon scattering and with one isotope of each element, but is held at 1.1 W/(m K).", "By the fitted force constants, the lowest optical mode at Γ is 50 cm⁻¹, with 54% of its kinetic energy on O (20% on O1 and 12% on O4), 17% on C, 16% on S and 10% on H; and the lowest mode of the waves that double the cell, at q = (0, 0, 1/2), is 20 cm⁻¹, with 46% of its kinetic energy on O (10% on O4), 18% on S and 17% on Mn. Under 40 cm⁻¹ the fit can be off by tens of cm⁻¹, and can hide a weak instability. A mode can be low because its atoms are heavy, so these shares needn't show which atom is held most loosely.", "At 300 K its phonons are strongly damped. Heat then also shifts their frequencies, which is left out, and can change the value by a third or more. The widths and the four-phonon share may be too high, and the conductivity too low, since the crystal has stiff bonds, with phonons up to 3501 cm⁻¹, and where such bonds swing, as in a molecular ion, this method can overstate four-phonon scattering. Hydrogen's zero-point motion is large, and its effect on the force constants is left out. In our test, r²SCAN gave LiH 1.5 times its measured conductivity, and NaH 3 times a pressed pellet's.", "In its harmonic spectrum, by frozen waves, a mode at Γ or on the zone's boundary is too soft, beside the calculation's noise, to be sure of its frequency or that it's real."]}, "run_times": {"this_property": ["Drawing of randomly displaced supercells: 20 s on 4 vCPUs (AMD EPYC).", "r²SCAN+U+rVV10 single point, 74 runs (spin-polarised): from 11 s (234 atoms, 1 k-point) to 4.0 min (390 atoms, 4 k-points) on 16 vCPUs, summing to 83 min.", "PBEsol+U single point (78 atoms, 16 k-points, spin-polarised): 10 s on 16 vCPUs (AMD EPYC).", "PBEsol+U relaxation, 2 runs (78 atoms, spin-polarised): 35 s (72 k-points, 2 steps) and 2.1 min (16 k-points, 12 steps) on 16 vCPUs.", "PBEsol+U single point with band energies, 2 runs (78 atoms, 72 k-points, spin-polarised): 97 s (bands at 52 k-points) and 4.5 min (bands at 81 k-points) on 16 vCPUs (Intel Xeon).", "PBEsol+U DFPT permittivity and Born charges with their ground state (78 atoms, 16 k-points, further k-points of its own for the field's response, spin-polarised): 97 s on 16 vCPUs (Intel Xeon).", "phono3py and FourPhonon, phonon Boltzmann transport with three-phonon scattering and randomly sampled four-phonon processes, after a fit of force constants to given forces (39 atoms, 105 three-phonon q-points): 50 min on 16 vCPUs (Intel Xeon).", "Together these used 38 vCPU-hours."]}}